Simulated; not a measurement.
{"material": "amorphous SiO₂/largely crystalline HfO₂ with an oxide layer of 50% La and 50% Lu", "family": "dipole layers between amorphous silica and largely crystalline hafnia", "design": {"dopant": "La", "codopant": "Lu", "share": 50}, "added_cations_1e14_per_cm2": {"La": 3.63, "Lu": 3.63}, "method": "Learned potentials made this structure. NEP89 quenched the two films, and PET-MAD relaxed them, and then, with every mass set to 25 u, melted the middle of the stack at 5000 K, held it at 3200 K for 4.5 ps, cooled it to 1400 K in 9 ps and then to 100 K, and relaxed it. r²SCAN at 500 eV (PAW, Γ point, dipole correction) then relaxed it for up to 12 steps, towards 0.12 eV/Å. Atoms tagged 0 stayed where the potentials put them, and those tagged 2 moved as one body. The undoped stacks' and crystalline oxides' values were calculated beforehand in the DFT code, with the same PAW files. A threshold shift is the vacuum step of a blank, which is the same stack with a layer of HfO₂, less this stack's.", "check_against_measurements": "This method missed its check: for six elements, differences between mean shifts were 0.32 V off, where 0.25 was allowed and predicting no change gives 0.44. That supports a large change's direction, and not its size. The other quantities are unchecked. No measured shift was compared for Lu.", "limits": "There is no silicon channel, gate metal or fixed charge, and the layer was put at the interface by hand. The potentials have no explicit long-range electrostatics. PET-MAD's energies favour large dipoles more than r²SCAN's do, so it probably exaggerates differences between layers. The slab's free faces can set its gap. The melt's height is fixed by an assumed volume for each oxide, which the added thickness mostly repeats.", "note": "This is one small glass. Its step scatters from glass to glass by 0.6 to 1.2 V, depending on the layer, so only the mean of many is a prediction. A state's shares are as the DFT code divides it among the atoms, and another division would give other shares.", "zero_of_the_shifts": "The blank only adds HfO₂ to HfO₂, which should shift nothing, yet its vacuum step lies 0.26 ± 0.05 V from that of the stack with no layer, for an unknown cause. So the zero of these shifts is unsure by about that much, and those from the blank were mostly more negative than the measured ones.", "threshold_shift_of_all_cells_V": {"mean": -0.413, "standard_error": 0.068, "cells": 128, "mean_from_the_stack_with_no_layer": -0.148}, "r2SCAN": {"vacuum_step_hafnia_less_silica_eV": -1.274, "slab_gap_eV": 3.932, "highest_filled_state_shares": {"O": 0.89, "Si": 0.04, "Hf": 0.0, "La": 0.0, "Lu": 0.07}, "lowest_empty_state_shares": {"O": 0.41, "Si": 0.0, "Hf": 0.33, "La": 0.24, "Lu": 0.02}, "threshold_shift_V": -0.65, "largest_force_left_eV_per_angstrom": 0.062, "dopants": {"La": {"effective_coordination_number": 5.35, "oxygen_bond_angstrom": 2.469, "share_of_its_oxygens_on_Si": 0.29, "share_of_its_oxygens_on_Hf": 0.65}, "Lu": {"effective_coordination_number": 4.51, "oxygen_bond_angstrom": 2.147, "share_of_its_oxygens_on_Si": 0.33, "share_of_its_oxygens_on_Hf": 0.53}}, "Si_O_Si_bridges": 44, "oxygens_on_one_Si": 8, "O_O_bonds": 0}, "structure_from_the_learned_potentials": {"cell_angstrom": [10.5, 10.5, 29.0], "elements": "O O O O O Si O Si O O O O Si O Si O Si O Si O O O O Si O Si Si Si O Si O O O Si O Si Si O Si Si O O Si O O Si O Si O O O O O O O Si Si O O O O Si O O O O O O Si O O Si O O O O Hf O Hf Hf Hf Hf O O O O O O O Hf O O O O O O Hf O Hf Hf O O O O O O Hf O O O O Hf O Hf O O O Hf O Hf O O O O Hf O O O O O Hf Hf Hf O O Hf Hf O O Hf O Hf Hf Hf La Lu O O O Lu O O O La La Lu O La O Lu O O O O", "tags": "11101000101010011001111111101001000111111101001000110011101000000100001011211122222121222121112122121111212211212121222222112212221211111211211211111111111111111111", "positions_angstrom": [[3.419, 2.05, 9.707], [2.645, 7.498, 9.621], [5.22, 7.441, 10.122], [7.817, 4.798, 7.923], [8.129, 4.423, 12.61], [1.522, 1.25, 6.172], [5.402, 3.393, 7.666], [4.64, 0.647, 6.304], [5.925, 0.083, 13.118], [2.52, 8.545, 5.352], [4.001, 5.013, 9.628], [1.077, 5.396, 6.653], [4.191, 0.657, 9.336], [9.558, 6.74, 7.884], [8.636, 4.002, 6.767], [9.518, 1.2, 9.517], [3.145, 7.518, 12.897], [3.071, 0.876, 6.058], [10.462, 2.067, 8.526], [1.492, 7.528, 13.109], [0.053, 5.403, 12.357], [7.646, 6.815, 9.679], [3.593, 1.155, 12.738], [9.379, 4.406, 11.644], [1.136, 1.07, 11.144], [10.443, 6.92, 13.03], [4.604, 10.422, 12.27], [1.106, 8.886, 6.07], [6.472, 6.537, 12.239], [4.436, 5.568, 5.671], [0.708, 10.421, 5.61], [0.9, 3.002, 9.524], [4.964, 9.688, 5.67], [10.241, 6.297, 6.465], [1.336, 2.779, 5.567], [8.5, 9.181, 12.345], [3.861, 6.56, 10.205], [9.78, 2.79, 11.692], [3.7, 2.82, 12.698], [10.005, 1.306, 11.086], [3.432, 6.399, 11.758], [9.303, 4.93, 10.083], [2.011, 4.146, 6.199], [9.301, 0.137, 11.988], [1.316, 8.785, 7.696], [4.153, 4.334, 8.151], [2.447, 3.298, 11.73], [5.995, 3.208, 6.142], [0.04, 7.7, 5.687], [4.352, 5.691, 7.292], [8.336, 9.353, 13.961], [9.948, 6.74, 14.553], [7.597, 3.036, 6.036], [9.241, 5.176, 5.798], [2.902, 10.181, 9.26], [2.012, 2.351, 10.504], [6.676, 7.345, 10.888], [9.753, 3.099, 7.508], [7.311, 8.829, 11.319], [5.626, 4.54, 5.277], [3.855, 8.33, 7.591], [4.02, 8.399, 5.961], [4.667, 7.1, 5.225], [5.421, 1.825, 5.538], [1.115, 1.322, 7.717], [4.965, 0.144, 10.663], [2.792, 3.655, 7.552], [5.012, 0.698, 7.888], [2.661, 8.774, 8.614], [3.067, 4.83, 5.157], [5.111, 3.421, 12.341], [8.626, 5.834, 8.853], [3.662, 8.571, 17.846], [5.656, 8.72, 19.496], [2.322, 2.044, 23.842], [8.559, 4.127, 16.93], [4.248, 7.285, 19.68], [2.586, 3.542, 19.4], [7.572, 8.441, 23.414], [2.32, 5.855, 22.319], [0.572, 8.442, 23.417], [0.572, 3.191, 23.417], [7.572, 6.968, 22.026], [5.398, 0.617, 16.126], [0.571, 9.693, 21.832], [9.286, 6.261, 20.282], [0.572, 1.72, 22.027], [5.823, 7.296, 23.841], [0.572, 4.443, 21.834], [2.23, 5.153, 18.172], [9.32, 9.735, 23.788], [4.183, 5.94, 18.196], [2.273, 1.197, 20.268], [0.766, 2.378, 15.423], [9.321, 2.044, 23.84], [9.198, 8.71, 19.868], [4.072, 8.441, 23.418], [7.571, 1.719, 22.026], [5.428, 9.822, 17.665], [5.821, 5.855, 22.319], [0.419, 6.446, 18.346], [2.064, 10.072, 15.72], [5.867, 1.046, 20.239], [5.821, 8.479, 16.245], [2.321, 7.295, 23.843], [9.42, 0.916, 20.203], [5.821, 0.606, 22.316], [9.322, 7.294, 23.842], [6.199, 5.847, 15.58], [2.115, 6.767, 16.478], [4.069, 4.441, 21.836], [0.419, 7.638, 20.0], [7.571, 9.692, 21.831], [0.685, 2.363, 19.727], [4.07, 9.691, 21.833], [0.986, 9.175, 18.857], [2.319, 9.736, 23.791], [2.321, 0.606, 22.317], [0.572, 6.969, 22.028], [9.322, 0.606, 22.316], [5.821, 2.045, 23.841], [5.821, 4.487, 23.793], [9.622, 7.996, 12.145], [8.19, 1.422, 17.992], [7.571, 3.191, 23.417], [4.072, 1.719, 22.028], [2.315, 6.576, 20.117], [4.071, 6.968, 22.03], [7.569, 4.442, 21.834], [2.318, 4.486, 23.794], [7.525, 2.201, 19.713], [9.322, 5.855, 22.318], [7.431, 7.704, 19.661], [0.33, 1.292, 18.049], [7.58, 9.286, 18.008], [1.636, 8.661, 17.028], [4.115, 2.105, 19.727], [9.321, 4.484, 23.79], [10.099, 9.231, 16.606], [9.414, 10.181, 18.457], [5.822, 9.737, 23.79], [9.35, 5.118, 18.582], [9.744, 2.466, 16.728], [4.072, 3.19, 23.418], [1.778, 4.996, 14.713], [6.798, 1.105, 14.692], [7.827, 6.478, 18.094], [3.227, 3.304, 14.174], [8.86, 1.272, 15.372], [6.428, 4.172, 16.853], [5.903, 6.323, 20.244], [9.17, 3.469, 19.749], [3.753, 9.001, 12.56], [0.056, 0.08, 14.513], [8.012, 7.715, 15.862], [6.292, 4.783, 13.425], [2.88, 4.18, 16.577], [3.19, 1.748, 16.02], [4.013, 0.964, 18.186], [4.421, 6.945, 16.205], [5.973, 3.218, 18.852], [6.314, 3.12, 15.089], [0.469, 3.892, 18.02], [3.651, 6.754, 14.234]]}, "structure_after_r2SCAN": {"cell_angstrom": [10.5, 10.5, 29.0], "elements": "O O O O O Si O Si O O O O Si O Si O Si O Si O O O O Si O Si Si Si O Si O O O Si O Si Si O Si Si O O Si O O Si O Si O O O O O O O Si Si O O O O Si O O O O O O Si O O Si O O O O Hf O Hf Hf Hf Hf O O O O O O O Hf O O O O O O Hf O Hf Hf O O O O O O Hf O O O O Hf O Hf O O O Hf O Hf O O O O Hf O O O O O Hf Hf Hf O O Hf Hf O O Hf O Hf Hf Hf La Lu O O O Lu O O O La La Lu O La O Lu O O O O", "tags": "11101000101010011001111111101001000111111101001000110011101000000100001011211122222121222121112122121111212211212121222222112212221211111211211211111111111111111111", "positions_angstrom": [[3.422, 2.041, 9.695], [2.63, 7.483, 9.597], [5.222, 7.465, 10.046], [7.817, 4.798, 7.923], [8.372, 4.711, 12.605], [1.522, 1.25, 6.172], [5.402, 3.393, 7.666], [4.64, 0.647, 6.304], [6.149, 0.121, 12.976], [2.52, 8.545, 5.352], [3.999, 5.014, 9.618], [1.077, 5.396, 6.653], [4.211, 0.663, 9.317], [9.558, 6.74, 7.884], [8.636, 4.002, 6.767], [9.533, 1.215, 9.526], [3.286, 7.646, 12.77], [3.071, 0.876, 6.058], [10.462, 2.067, 8.526], [1.632, 7.808, 12.896], [0.32, 5.487, 12.164], [7.638, 6.795, 9.662], [3.818, 1.234, 12.685], [9.552, 4.513, 11.583], [1.159, 1.121, 11.211], [10.67, 6.998, 12.846], [4.805, 10.487, 12.168], [1.106, 8.886, 6.07], [6.427, 6.552, 12.172], [4.436, 5.568, 5.671], [0.708, 10.421, 5.61], [0.918, 2.993, 9.532], [4.964, 9.688, 5.67], [10.241, 6.297, 6.465], [1.336, 2.779, 5.567], [8.58, 9.182, 12.241], [3.872, 6.568, 10.156], [9.797, 2.861, 11.67], [4.004, 2.885, 12.457], [10.025, 1.371, 11.085], [3.477, 6.423, 11.715], [9.393, 4.954, 10.017], [2.011, 4.146, 6.199], [9.314, 0.176, 11.93], [1.316, 8.785, 7.696], [4.153, 4.334, 8.151], [2.576, 3.315, 11.714], [5.995, 3.208, 6.142], [0.04, 7.7, 5.687], [4.352, 5.691, 7.292], [8.463, 9.337, 13.857], [10.244, 6.784, 14.376], [7.597, 3.036, 6.036], [9.241, 5.176, 5.798], [2.937, 10.16, 9.301], [2.042, 2.371, 10.514], [6.667, 7.361, 10.835], [9.753, 3.099, 7.508], [7.366, 8.817, 11.252], [5.626, 4.54, 5.277], [3.855, 8.33, 7.591], [4.02, 8.399, 5.961], [4.667, 7.1, 5.225], [5.421, 1.825, 5.538], [1.115, 1.322, 7.717], [5.106, 0.211, 10.569], [2.792, 3.655, 7.552], [5.012, 0.698, 7.888], [2.661, 8.774, 8.614], [3.067, 4.83, 5.157], [5.386, 3.377, 11.885], [8.626, 5.834, 8.853], [4.004, 8.556, 17.609], [6.03, 8.712, 19.239], [2.712, 2.03, 23.527], [8.971, 4.144, 16.607], [4.626, 7.273, 19.409], [2.95, 3.514, 19.14], [7.961, 8.428, 23.1], [2.71, 5.841, 22.005], [0.961, 8.429, 23.103], [0.962, 3.177, 23.102], [7.962, 6.954, 21.712], [5.839, 0.621, 15.916], [0.96, 9.679, 21.518], [9.663, 6.261, 19.991], [0.962, 1.706, 21.713], [6.212, 7.282, 23.526], [0.962, 4.429, 21.52], [2.611, 5.158, 17.907], [9.709, 9.722, 23.474], [4.561, 5.921, 17.955], [2.659, 1.166, 19.964], [1.224, 2.58, 15.104], [9.71, 2.03, 23.526], [9.584, 8.714, 19.55], [4.462, 8.427, 23.104], [7.96, 1.705, 21.712], [5.783, 9.81, 17.426], [6.21, 5.841, 22.004], [0.766, 6.476, 18.07], [2.44, 10.058, 15.457], [6.254, 1.019, 19.917], [6.142, 8.458, 16.017], [2.711, 7.281, 23.529], [9.786, 0.898, 19.889], [6.21, 0.592, 22.002], [9.711, 7.28, 23.528], [6.47, 5.768, 15.326], [2.457, 6.682, 16.284], [4.459, 4.427, 21.521], [0.791, 7.654, 19.71], [7.96, 9.678, 21.517], [1.096, 2.367, 19.423], [4.459, 9.677, 21.519], [1.368, 9.188, 18.566], [2.708, 9.722, 23.477], [2.71, 0.592, 22.003], [0.961, 6.955, 21.713], [9.711, 0.593, 22.001], [6.211, 2.031, 23.527], [6.21, 4.473, 23.479], [9.729, 8.025, 12.003], [8.591, 1.442, 17.662], [7.961, 3.177, 23.103], [4.461, 1.705, 21.714], [2.687, 6.564, 19.823], [4.461, 6.954, 21.716], [7.959, 4.428, 21.519], [2.708, 4.472, 23.48], [7.932, 2.178, 19.403], [9.711, 5.842, 22.004], [7.809, 7.718, 19.39], [0.73, 1.313, 17.73], [7.939, 9.305, 17.735], [2.015, 8.622, 16.77], [4.495, 2.092, 19.433], [9.71, 4.471, 23.476], [10.486, 9.206, 16.318], [9.796, 10.182, 18.133], [6.211, 9.723, 23.476], [9.729, 5.128, 18.296], [10.197, 2.505, 16.407], [4.461, 3.177, 23.104], [2.074, 4.894, 14.502], [7.264, 0.998, 14.486], [8.199, 6.48, 17.824], [3.835, 3.535, 13.936], [9.38, 1.252, 15.068], [6.833, 4.091, 16.561], [6.296, 6.32, 19.95], [9.561, 3.462, 19.445], [3.932, 9.097, 12.401], [0.471, -0.073, 14.238], [8.315, 7.644, 15.646], [6.416, 4.709, 13.241], [3.312, 4.13, 16.359], [3.655, 1.759, 15.693], [4.358, 0.977, 17.88], [4.761, 6.906, 15.972], [6.371, 3.195, 18.56], [6.706, 3.027, 14.796], [0.861, 3.922, 17.735], [3.805, 6.948, 14.105]]}, "run_times": ["melt and quench of 2 cells with the learned potential PET-MAD, 64 runs (164 atoms): 2,017 to 5,329 s each on 4 vCPUs (AMD EPYC, Intel Xeon).", "r²SCAN relaxation, 128 runs (164 atoms): 129 to 757 s each on 16 vCPUs (AMD EPYC, Intel Xeon).", "HSE06 single point, 4 runs (164 atoms): 446 to 732 s each on 16 vCPUs (AMD EPYC, Intel Xeon)."]}